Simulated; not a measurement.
{"formula": "NiRhPd2", "space_group": "P4/mmm", "property": "magnetocrystalline anisotropy and orbital moments", "method": {"name": "r²SCAN with spin–orbit coupling, in the projected form, by second variation, summed by tetrahedra", "program": "dft", "known_error": "On 20 ferromagnetic metals in our tests, given their measured structures and orders, it had the measured easy direction for 16 and the anisotropy constant within a factor of two for 10, but another order can reverse its sign. r²SCAN has no unique form for spins that can tilt. On 60 random magnets with small cells, in the DFT code but with smearing, older PAW data and coarser k-meshes, the spin–orbit part in its multicollinear form, which we trust less, differed from the projected form's by a median of 21%, and had the other sign for 6. In the projected form, second variation came within 10% of self-consistent runs for 56 of the 58 of those that had both."}, "notes": ["The anisotropy field is 2K/M, the magnetic hardness is √(K/μ₀M²), and the bound on the energy product is for a coercivity as large as that field.", "The anisotropy is for 0 K, and includes the dipolar energy. We haven't tested the orbital moments against measurements.", "The remaining notes are on the crystal's structure and ground state.", "r²SCAN can give a metal moments that are too large, or that the real one lacks, and can choose the wrong order."], "caution": "Some of these results are doubtful; see the notes after them.", "structure": {"cell": {"a": 2.699, "c": 7.532}, "sites": [["Ni", "1a", 0, 0, 0], ["Rh", "1b", 0, 0, 0.5], ["Pd", "2h", 0.5, 0.5, 0.2363]], "relaxed_in": "r²SCAN", "starting_structure": "a calculated one from the Alexandria database"}, "values": {"anisotropy_constant_MJ_per_m3": 0.85, "anisotropy_energy_meV_per_magnetic_atom": 0.14, "easy_axis": "c", "direction_is_clear_of_the_k_point_error": true, "anisotropy_field_T": 3.4, "magnetic_hardness_parameter": 1.63, "bound_on_the_energy_product_kJ_per_m3": 80, "spin_magnetisation_T": 0.63, "orbital_moments_μB": {"spins along c": {"Ni": 0.091, "Rh": 0.095, "Pd": 0.043}, "spins along a": {"Ni": 0.076, "Rh": 0.1, "Pd": 0.04}}}, "ground_state": {"method": "r²SCAN", "program": "dft", "energy_above_hull_meV_per_atom": 77, "magnetic_order": "ferromagnetic"}, "notes_on_the_results": {"notes": ["Spin–orbit coupling is added to the collinear state by second variation. In r²SCAN the spin moments within atomic spheres are Ni 1.07, Rh 1.17, Pd 0.44 μB. The magnetic atoms are taken to be those of Ni and Rh.", "The easy axis is c. Spins at right angles to it, along a, cost 0.145 meV per magnetic atom more, so K = 0.85 MJ/m³, to within about 0.06 from the k-points and how they are summed.", "In meV per magnetic atom, the energy along a less that along c is made of +0.161 from spin–orbit coupling in second variation with smearing, −0.013 from removing the smearing and −0.003 from the dipolar fields between the atoms (without a sample's shape). Half the change in each element's spin–orbit energy is Ni +0.135, Rh +0.371, Pd −0.342. That splits what two elements cause together equally between them, and would add up to the first part if second order were exact.", "Orbital moments are means over a site's atoms, projected on orthogonalised (Löwdin) atomic orbitals, in second variation, and positive where parallel to the atom's spin.", "The elements' parts nearly cancel, so second variation may be far off a self-consistent result.", "The dipolar part is summed over the spin density of the run without spin–orbit coupling. It leaves out each atom's field on itself, taking an atom to be all the points that lie nearest to it.", "In its projected form, r²SCAN sees the spin density only along the direction that is being tested, so a tilt of the spins away from that direction has no exchange field.", "The finest k-mesh has 26,460 points. The directions' energies are summed on it by tetrahedra, which have no smearing but converge more slowly with the k-mesh. The density, the spin and orbital moments and the elements' shares have a Gaussian smearing of 0.1 eV. The PAW data and the cutoff, of 528 eV, are the defaults of the DFT code.", "The remaining notes are on the crystal's structure and ground state.", "The ground state leaves out spin–orbit coupling, which is strong on Rh, and can change or remove the moments, and with them the order and any gap."]}, "run_times": {"this_property": ["r²SCAN single point (4 atoms, 980 k-points, spin-polarised): 20 s on 4 vCPUs (Intel Xeon).", "NumPy and SciPy, dipolar sum over the spin density: 2 s on 4 vCPUs (Intel Xeon).", "r²SCAN single point with force-theorem magnetic anisotropy, continued from the converged state, 2 runs (4 atoms, 980 k-points, spin-polarised): 2.4 min (7,840-point k-mesh for the non-self-consistent bands) and 4.9 min (26,460-point k-mesh for the non-self-consistent bands) on 4 vCPUs (Intel Xeon).", "Together these used 31 vCPU-minutes."]}}